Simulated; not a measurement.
{"series": "Crystals of Ti with 1 ligand bound by 2 N, 2 ligands bound by 5 C", "what_changes": "the ligands, or the crystal's form", "about": "These values are gathered from the members' own records, and the series may have further members that aren't given here. A pair of members is compared in the methods that have both. The methods disagree on it if two put it in opposite orders, each by more than any stated margin, and it's otherwise too close to tell if one is within that margin. Signs are counted likewise. A percentage is null where the mean size is within the margin. Agreement between methods doesn't show that they're right.", "quantities": [{"quantity": "the static energy of sublimation, in kJ/mol", "methods_and_checks": ["Plane-wave PAW DFT in VASP 6.6.1, at 520 eV, without spin–orbit coupling. rev-vdW-DF2 relaxed the crystal, with its cell and in its starting symmetry unless a mode at Γ proved clearly unstable, and the free molecule. r²SCAN-D4, r²SCAN+rVV10 and, in all but the dearest crystals, PBE0-D4 are single points on those structures. The compound is taken to stay this crystal and to evaporate whole: melting, other crystal forms, the loss of a ligand and decomposition weren't calculated, so a value doesn't show that it can be sublimed. In a check against measurements, rev-vdW-DF2 met our marks for enthalpies and temperatures, but missed our mark for changes between like compounds. They're mostly halides, carbonyls, cyclopentadienyls and β-diketonates, with no amide or alkoxide. Some vibrations, single points and gases' shapes were redone after its first scores. On 69 measured crystals the enthalpy's mean error was 13% in rev-vdW-DF2, 13% in r²SCAN-D4, 19% in r²SCAN+rVV10 and 11% in PBE0-D4, with biases of +8%, +3%, +17% and +3%. Part of that is the measurements', as two of one compound differ by 13% on average, in the 39 that have several. In rev-vdW-DF2 the change between 92 like pairs was off by 14 kJ/mol (81% of its mean size), with the right sign in 40 of the 53 changes of 10 kJ/mol or more. On 29, the kelvins at which a measured pressure is reached were off by 8%, 12%, 8% and 12%, in that order of methods, and the pressures by a mean 1.0, 1.6, 1.0 and 1.7 powers of ten. For the 16 metal-organics, hypothetical packings included, log10 of the calculated pressure over the measured one averaged +1.2, +1.9, +0.1 and +2.4, and 9 M(acac)3's entropies of sublimation were 12 to 20% too high, which r²SCAN+rVV10's high enthalpies offset. Hypothetical packings were off by 24% in 25 enthalpies and 15% in 6 temperatures, in rev-vdW-DF2. The worst temperature, ZrBr4's, was off by -44%."], "members": [{"member": "Ti(C10H21N3)(C5H5)2 (C10H21N3 is CC(C)N=C([N-]C(C)C)[N-]C(C)C; C5H5 is c1cc[cH-]c1) in P2_1/c, COD 4314923", "note": "In the relaxed crystal Ti–N is over 4% from the measured length, so the spin, the functional or the measured structure may be wrong.", "rev-vdW-DF2": 128.5, "r²SCAN-D4": 110.4, "r²SCAN+rVV10": 131.3, "PBE0-D4": 105.2}, {"member": "Ti(C13H28N3)(C5H5)2 (C13H28N3 is CC(C)N=C([N-]C(C)C)N(C(C)C)C(C)C; C5H5 is c1cc[cH-]c1) in P2_1/c, COD 4314924", "rev-vdW-DF2": 144.5, "r²SCAN-D4": 123.1, "r²SCAN+rVV10": 148.6, "PBE0-D4": 115.0}], "agreement": {"margin": 2.0, "all methods": {"on_each_member's_sign": {"agree": 2, "disagree": 0}, "on_each_pair's_order": {"agree": 1, "disagree": 0}}, "r²SCAN-D4 against rev-vdW-DF2": {"on_each_member's_sign": {"agree": 2, "disagree": 0}, "on_each_pair's_order": {"agree": 1, "disagree": 0}, "mean_difference": -19.8, "mean_absolute_difference_as_percent_of_the_mean_size": 14.5, "mean_absolute_difference_in_changes_between_members_as_percent_of_their_mean_size": 20.6}, "r²SCAN+rVV10 against rev-vdW-DF2": {"on_each_member's_sign": {"agree": 2, "disagree": 0}, "on_each_pair's_order": {"agree": 1, "disagree": 0}, "mean_difference": 3.45, "mean_absolute_difference_as_percent_of_the_mean_size": 2.5, "mean_absolute_difference_in_changes_between_members_as_percent_of_their_mean_size": 8.1}, "PBE0-D4 against rev-vdW-DF2": {"on_each_member's_sign": {"agree": 2, "disagree": 0}, "on_each_pair's_order": {"agree": 1, "disagree": 0}, "mean_difference": -26.4, "mean_absolute_difference_as_percent_of_the_mean_size": 19.3, "mean_absolute_difference_in_changes_between_members_as_percent_of_their_mean_size": 38.8}}}]}